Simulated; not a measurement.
{"formula": "Tl2Mn(H2P2O7)2·2H2O", "space_group": "P-1", "property": "effective masses", "method": {"name": "r²SCAN+U without spin–orbit coupling or phonons, as the bare bands' conductivity masses, averaged over each edge's carriers at 300 K", "program": "The DFT code and BoltzTraP2 26.3.1"}, "notes": ["A carrier's mass is the harmonic mean over directions.", "The distance to the next band is the least at one k-point, among the states within 0.1 eV of the edge.", "A density-of-states mass is that of one band with both spins which would hold as many carriers.", "Spin–orbit coupling on its heavy atoms can change the masses markedly.", "The moments are held in their order, which a real crystal may have lost at 300 K. Another order, even of nearly the same energy, can halve or double a heavy mass.", "Values are capped at 50 mₑ. A heavier mass is only rough, and the interpolation's noise can make it far too light.", "These masses can depend strongly on the U, and with the same U two codes differed by a quarter in one of our tests. Real carriers in such a crystal may hop as small polarons, which are left out.", "Coordinates of k are in the reciprocal axes of the conventional cell.", "The remaining notes are on the crystal's structure and ground state.", "In our tests on oxides of divalent Mn or Ni, the gap in r²SCAN with a U was mostly too narrow, by up to 1.8 eV.", "With spin–orbit coupling a gap in r²SCAN+U is usually too narrow, so it needn't be nearer the real one than the gap without.", "r²SCAN+U can choose the wrong magnetic order, or give one to a crystal that really has none."], "caution": "Some of these results are doubtful; see the notes after them.", "values": {"electron_mass_mₑ": 1.2, "electron_masses_by_direction_mₑ": {"at 16° from [11−1]": 0.83, "at 23° from [1−1−1]": 1.3, "at 9° from [101]": 1.8}, "electron_density_of_states_mass_mₑ": 1.5, "effective_density_of_conduction_states_at_300_K_per_cm3": 4.6e+19, "conduction_bottom_at": "near k = (−0.01, 0.42, 0.46)", "distance_to_the_next_conduction_band_of_its_spin_eV": 0.01, "distance_to_the_conduction_bottom_of_the_other_spin_eV": 0.01, "hole_mass_mₑ": "over 50", "hole_masses_by_direction_mₑ": {"at 15° from c": 38, "at 8° from a": "over 50", "at 11° from the normal to the ac plane": "over 50"}, "hole_density_of_states_mass_mₑ": 11, "effective_density_of_valence_states_at_300_K_per_cm3": 9.6e+20, "valence_top_at": "zone-boundary point k = (0, 0, 0.5)", "distance_to_the_next_valence_band_of_its_spin_eV": 0.05, "distance_to_the_valence_top_of_the_other_spin_eV": 1.52}, "structure": {"cell": {"a": 6.931, "b": 7.542, "c": 7.749, "alpha": 80.22, "beta": 72.51, "gamma": 84.37}, "sites": [["Tl", "2i", 0.3914, 0.7667, 0.2017], ["Mn", "1a", 0, 0, 0], ["H", "2i", 0.1104, 0.3254, 0.7804], ["H", "2i", 0.1249, 0.1936, 0.6383], ["H", "2i", 0.2376, 0.4542, 0.034], ["H", "2i", 0.4433, 0.2376, 0.4175], ["P", "2i", 0.1697, 0.2292, 0.2579], ["P", "2i", 0.2489, 0.6884, 0.7466], ["O", "2i", 0.0527, 0.2183, 0.7626], ["O", "2i", 0.0695, 0.7377, 0.6504], ["O", "2i", 0.2016, 0.1063, 0.1163], ["O", "2i", 0.2256, 0.4958, 0.8409], ["O", "2i", 0.2538, 0.1624, 0.4156], ["O", "2i", 0.2465, 0.8245, 0.8682], ["O", "2i", 0.2539, 0.4181, 0.1631], ["O", "2i", 0.4344, 0.7036, 0.5722]], "relaxed_in": "r²SCAN+U (U = 1.7 eV on Mn)", "starting_structure": "a calculated one from the Materials Project"}, "ground_state": {"method": "r²SCAN+U", "program": "dft", "energy_above_hull_meV_per_atom": 0, "magnetic_order": "ferromagnetic", "kind_of_order_is_decided_in_this_method": false}, "notes_on_the_results": {"notes": ["Holes, whose edge lies at the zone-boundary point k = (0, 0, 0.5): 37.5 mₑ at 15° from c, 57 at 8° from a and 150 at 11° from the normal to the ac plane, with a harmonic mean of 59. Their density-of-states mass, that of one band with both spins which would hold as many carriers as all their valleys do, is 11.3 mₑ. At the edge's own wavevector, the next band of its spin lies 0.17 eV lower. Among the states within 0.1 eV of the edge, that vertical distance falls to about 0.05 eV. The other spin's edge lies about 1.52 eV lower.", "The remaining notes are on the crystal's structure and ground state.", "The magnetic order is undecided, since the lowest states are too close to rank with confidence."], "on_the_method": {"known_error": "We have no test on magnets or on bands as narrow as its holes', whose masses depend strongly on the functional and the U, and whose real carriers often hop as small polarons."}}, "run_times": {"this_property": ["r²SCAN+U single point with band energies, 6 runs (31 atoms, 120 k-points, spin-polarised): from 27 s (bands at 1 k-point) to 72 s (bands at 320 k-points) on 16 vCPUs (AMD EPYC), summing to 5.6 min.", "BoltzTraP2, band interpolation and Boltzmann transport (31 atoms, 6 bands, 584 irreducible k-points): 9 s on 4 vCPUs (AMD EPYC).", "Together these used 90 vCPU-minutes."]}}